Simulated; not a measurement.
{"formula": "Ti4SiPN2", "space_group": "P-6m2", "property": "orbital make-up of the electronic states", "method": {"name": "r²SCAN, with Löwdin's projections of the states", "program": "our DFT code", "known_error": "In our tests on 61 crystals, our DFT code and VASP agreed within 0.05 eV on a centre and 1 point on a share nine times in ten, but another choice of orbitals often changes a share by 10 to 60% of itself, and typically moves a centre by 0.1 eV, or by 0.3 for an early metal's d and 0.7 for a metal's p."}, "notes": ["Our DFT code projects the states on free atoms' orbitals, made orthogonal by Löwdin's method, and our own script averages over energy, so counts and shares are approximate.", "A shell's centre is the mean energy of the middle 80% of its filled states, over all its element's atoms, and its marks are the means around their 10% and 90% points. Its count includes its share of the bonds, so a formally empty shell has one too.", "What a shell has below the lowest energy that is counted, as in the 2s bands of N, O and F, is left out, so its count can be short.", "Energies are from the Fermi level, and states are counted down to −12 eV. A shell may have gaps between its marks, so its centre is a mean and needn't be a level. Weight in a distant band can pull a mark far out, and the centre too.", "Densities of states are of both spins, and are converged to about 5%, except beside narrow peaks and in dips. Those at the Fermi level are averaged over about 0.1 eV, so beside a steep edge they take in its tail.", "The rest of the states lies in shells that aren't named, such as most elements' outer s, or in no orbital, as between the atoms. Most metals' empty p shells aren't projected on, so their neighbours' counts and shares take in part of that weight."], "structure": {"cell": {"a": 3.07, "c": 11.997}, "sites": [["Ti", "2g", 0, 0, 0.3558], ["Ti", "2h", "1/3", "2/3", 0.1651], ["Si", "1a", 0, 0, 0], ["P", "1d", "1/3", "2/3", 0.5], ["N", "2i", "2/3", "1/3", 0.2592]], "relaxed_in": "r²SCAN", "starting_structure": "a calculated one from the Open Quantum Materials Database"}, "values": {"filled_shells": {"Ti 3d": {"electrons_per_atom": 2.8, "centre_eV": -3.03, "lower_mark_eV": -6.4, "upper_mark_eV": -0.5}, "Si 3p": {"electrons_per_atom": 2.9, "centre_eV": -3.56, "lower_mark_eV": -7.5, "upper_mark_eV": -1.6}, "P 3p": {"electrons_per_atom": 3.7, "centre_eV": -3.94, "lower_mark_eV": -6.4, "upper_mark_eV": -1.3}, "N 2p": {"electrons_per_atom": 4.1, "centre_eV": -5.6, "lower_mark_eV": -6.8, "upper_mark_eV": -4.4}}, "states_at_the_fermi_level_per_eV_per_atom": 0.35, "mean_states_per_eV_per_atom_in_ranges_from_the_fermi_level": {"−1.5 to 0 eV": 0.4, "−0.3 to 0 eV": 0.36, "0 to 0.3 eV": 0.49, "0 to 1.5 eV": 0.64}, "shares_at_the_fermi_level_percent": {"Ti 3d": 80, "Si 3p": 9, "N 2p": 4, "P 3p": 2, "the rest": 5}, "states_at_the_fermi_level_per_eV_per_atom_of_its_element": {"Ti 3d": 0.55, "Si 3p": 0.24, "P 3p": 0.067, "N 2p": 0.054}}, "ground_state": {"method": "r²SCAN", "program": "our DFT code", "energy_above_hull_meV_per_atom": 81, "magnetic_order": "none"}, "notes_on_the_results": {"notes": ["Within 1.5 eV of the Fermi level the density of states, per eV and atom and averaged over about 0.1 eV, is highest (0.88) at the upper end of that range. Within 1.5 eV of the Fermi level it is lowest (0.26) at the lower end of that range."]}, "run_times": {"this_property": ["Our DFT code, r²SCAN single point with density of states (8 atoms, 507 k-points, 3,750-point k-mesh for the density of states): 45 s on 4 vCPUs (AMD EPYC)."]}}